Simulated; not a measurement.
{"formula": "Mg6ZnCoO8", "space_group": "P4/mmm", "property": "magnetic ground state among collinear orders", "method": {"name": "r²SCAN+U (U = 2.3 eV on Co)", "program": "dft", "known_error": "On oxides and halides with a U in our tests, it told rightly whether a magnet has a net moment or is an antiferromagnet in 158 of 184, missed measured ordered moments by 0.3 μB on average, and gave an order to 10 of 11 that really have none. Its competing phases and elements may have used any of our builds. Put on one zero, their energies agreed within 0.13 meV per atom in nine of ten, but about one magnetic run in fifty ended in another state."}, "notes": ["The moments are spins alone, and a site's is that within a sphere whose radius is about 0.4 of its atom's shortest bond.", "A label such as O4 counts that element's sites, in the structure's order.", "In our tests on oxides, the gap in r²SCAN with a U missed measured ones by 0.5 eV on average, and was about as often too wide as too narrow."], "caution": "Some of these results are doubtful; see the notes after them.", "structure": {"cell": {"a": 4.223, "c": 8.436}, "sites": [["Mg", "1a", 0, 0, 0], ["Mg", "1c", 0.5, 0.5, 0], ["Mg", "4i", 0, 0.5, 0.2506], ["Zn", "1b", 0, 0, 0.5], ["Co", "1d", 0.5, 0.5, 0.5], ["O", "2e", 0, 0.5, 0.5], ["O", "2f", 0, 0.5, 0], ["O", "2g", 0, 0, 0.2477], ["O", "2h", 0.5, 0.5, 0.2476]], "relaxed_in": "r²SCAN+U (U = 2.3 eV on Co)", "starting_structure": "a calculated one from the Alexandria database"}, "values": {"magnetic_order": "antiferromagnetic", "kind_of_order_is_decided_in_this_method": true, "net_moment_μB_per_formula_unit": 0.0, "site_moments_μB": {"Co": [2.58, -2.58], "O4": [0.04, -0.04]}, "list_of_orders": [{"order": "the ground state's order (spins opposed in all of the Co–Co pairs at 4.23 Å and none at 8.44 Å)", "energy_meV_per_magnetic_atom": -63}, {"order": "spins opposed in all of the Co–Co pairs at 4.23 Å and all at 8.44 Å", "energy_meV_per_magnetic_atom": -63}, {"order": "spins opposed in half of the Co–Co pairs at 4.23 Å and all at 8.44 Å", "energy_meV_per_magnetic_atom": -33}, {"order": "spins opposed in half of the Co–Co pairs at 4.23 Å and none at 8.44 Å", "energy_meV_per_magnetic_atom": -33}, {"order": "parallel spins", "energy_meV_per_magnetic_atom": 0}]}, "ground_state": {"method": "r²SCAN+U", "program": "dft", "energy_above_hull_meV_per_atom": 14}, "notes_on_the_results": {"notes": ["By their coarse meshes of k-points, the list's energies can be several meV off.", "Spins are opposed in all of the Co–Co pairs at 4.22 Å and in none at 5.97 Å. The spins form alternating (110) layers, 3.0 Å apart. The pairs that O bridges at over 140° are Co–O–Co at 4.22 Å (180°), all opposed.", "This is the lowest state found from seven collinear starts. The list's distances and energies, per Co, are from rougher runs with fewer k-points, on the structure relaxed from parallel spins. With the two compared states relaxed and with the full k-points, this state lies 63 meV per Co below parallel spins. The list leaves out further states, from 0.0 up.", "The electrons with a U may settle in several states, and this is the lowest that a search found in this cell. The orbitals with a U have less symmetry than the starting structure, and the atoms were free to follow. A run that starts from free atoms' orbitals, with high parallel spins, ends instead in another insulating state. That lies 9 meV per atom above the lowest state that a search of the orbitals finds, with both on a starting guess that a learned potential had relaxed and DFT hadn't."]}}